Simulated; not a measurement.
{"formula": "SrCoO3", "space_group": "P6_3/mmc", "property": "magnetic ordering temperature, exchange couplings and magnons", "method": {"name": "r²SCAN+U (U = 2.3 eV on Co) fit to collinear orders' energies, with a classical Monte Carlo", "program": "The DFT code and UppASD 6.0.2", "known_error": "On oxides and fluorides with a U it was mostly too low, and came within a quarter of the measured ordering temperature for 7 of 9 in our first test but only 1 of 11 in a second, where it gave 0.1 to 2 times the measured one, and it was far too high for a ferromagnetic iodide."}, "notes": ["These values belong to the calculated collinear order, which may well not be the real one, and another order would have others.", "The couplings are from the energies of collinear orders, with the relaxed crystal held. 19 runs were made, in cells of up to 20 atoms. The k-meshes have 128 to 256 points.", "The Curie–Weiss temperature is much rougher than an ordering temperature, and can have the wrong sign where couplings compete.", "A coupling's neighbours are the number of such pairs that an atom of its first site has, on average.", "With the same couplings, quantum spins S would have mean-field and Curie–Weiss temperatures (S + 1)/S times as large as these classical ones.", "With a U the couplings and magnons may still be too strong. Classical spins order too low, which can hide that in the temperature.", "The remaining notes are on the crystal's structure and ground state.", "In our tests on oxides, the gap in r²SCAN with a U missed measured ones by 0.5 eV on average, and was about as often too wide as too narrow.", "r²SCAN+U can choose the wrong magnetic order, or give one to a crystal that really has none."], "caution": "Some of these results are doubtful; see the notes after them.", "structure": {"cell": {"a": 5.402, "c": 4.71}, "sites": [["Sr", "2c", "1/3", "2/3", 0.25], ["Co", "2a", 0, 0, 0], ["O", "6h", 0.8451, 0.6902, 0.25]], "relaxed_in": "r²SCAN+U (U = 2.3 eV on Co)", "starting_structure": "a guess, made by putting other elements into another crystal's structure, and relaxing or resizing it with learned potentials"}, "values": {"curie_temperature_K": null, "mean_field_temperature_K": null, "curie_weiss_temperature_K": 172, "model_keeps_the_order": null, "magnon_bandwidth_meV": null, "mean_spins_with_what_they_induce_μB": {"Co": 1.0}, "chief_couplings": [{"pair": "Co–Co", "distance_Å": 2.35, "neighbours": 2, "J_meV": 21.2}, {"pair": "Co–Co", "distance_Å": 4.71, "neighbours": 2, "J_meV": 1.4}, {"pair": "Co–Co", "distance_Å": 5.89, "neighbours": 4, "J_meV": -0.16}]}, "ground_state": {"method": "r²SCAN+U", "program": "dft", "energy_above_hull_meV_per_atom": 18, "magnetic_order": "ferromagnetic", "kind_of_order_is_decided_in_this_method": false}, "notes_on_the_results": {"notes": ["They are fitted to E = −Σ J e·e over pairs of unit vectors, so a positive J favours parallel spins. There are 7 couplings, out to 7.2 Å, which take in those of longer bonds. Of the couplings, 4 are too small to tell from none, and taken as none. The fit has no separate term for 2 bonds within that reach, the shortest at 7.06 Å, so their couplings are either missing or taken in by others. The fit misses the energies by 0.37 meV per spin, where those energies span 43 meV per spin. Its orbitals' filling has less symmetry than its atoms, so pairs that only the atoms' symmetry relates have couplings of their own, and the spins' order is given its best orientation to the orbitals. The model keeps that filling at every temperature.", "All of one atom's couplings add up to: Co +44.6 meV.", "Cooled in UppASD, the model ends in a spiral or canted state, 0.62 meV per spin below this order. That gain is 2.7% of the cooled state's energy. In that state the Co–Co pairs at 5.89 Å that are parallel in this order have a mean cosine of −1.00. The gain is under twice what the fit misses its own energies by, so it doesn't show which state is really lower.", "In a classical Monte Carlo (UppASD) the cooled state orders at 22 K, against 177 K in mean field. Since that state isn't the collinear order that was calculated, neither of its temperatures is given as a value. Its couplings of over a twentieth of the strongest join the spins only into chains. The Monte Carlo's figure then rests on what little holds the order together, and on the shape of the sample that was simulated, so it isn't given as a value. Whether and where the real crystal orders would also depend on quantum fluctuations and on the anisotropy, which is left out.", "The remaining notes are on the crystal's structure and ground state.", "Another structure of this formula, one built by analogy with a form of BaSr₃Co₄O₁₂, in space group Pnma, lies 15 meV per atom below the crystal.", "The magnetic order is undecided, since the lowest states are too close to rank with confidence.", "The gap depends on the order: in r²SCAN+U and on the same k-points, another state, with opposed spins and no net moment, has a gap that is 0.09 eV wider."]}, "run_times": {"this_property": ["r²SCAN+U single point, 19 runs (spin-polarised): from 15 s (20 atoms, 128 k-points) to 76 s (20 atoms, 144 k-points) on 16 vCPUs (Intel Xeon), summing to 11 min.", "UppASD, classical Heisenberg Monte Carlo temperature scan with the model's ground state (2 spins and 8 couplings per cell, supercells of some thousands of spins): 45 s on 16 vCPUs (AMD EPYC).", "Together these used 3.1 vCPU-hours."]}}